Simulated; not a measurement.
{"formula": "Hf2Ni3AuAl2", "space_group": "P3m1", "property": "optical response and colour of a metal", "method": {"name": "r²SCAN", "program": "dft", "known_error": "In our tests on 21 metals, its reflectance near 633 nm missed the measured one by 4 percentage points in the median, but by 19 to 28 in copper, TiN and AuAl₂, and in an earlier test by 38 in VN."}, "notes": ["The spectrum is that of independent particles, without local fields or spin–orbit coupling. The free electrons' damping isn't calculated, but taken as 0.1 eV. The transitions between bands are smeared by 0.1 eV, and their lifetimes, which would smooth peaks and dips, are left out.", "A reflectance is a flat surface's at normal incidence, and the colour is that of its mirror reflection in daylight. They and ε are means over polarisations. The film is free-standing and has that mean ε, and the sunlight is AM1.5G. The sphere is far smaller than the wavelength, and a value for a range is a mean over photon energy. The dip is the lowest clear local minimum from 390 to 750 nm, and its place is only rough.", "The lowest plasmon is taken as the first energy at which ε₁ rises through zero with an ε₂ under 2, or under 5 if that zero is sharp. The strongest peak of energy loss can lie far higher. Over 8 eV ε₁ often grazes zero, so the plasmon can be many eV wide, and another zero could have counted. Its energy hasn't been tested against measurement."], "values": {"unscreened_plasma_energy_of_free_electrons_eV": 3.5, "least_unscreened_plasma_energy_over_polarisations_eV": 1.53, "polarisation_of_plasmon_and_onset": "across c", "lowest_plasmon_eV": 15.9, "interband_onset_eV": null, "reflectance_percent": {"450 nm": 45, "550 nm": 44, "633 nm": 37, "650 nm": 36}, "permittivity_at_633_nm": {"ε1": 8.5, "ε2": 11}, "dip_in_reflectance": {"wavelength_nm": 660, "reflectance_percent": 36}, "interband_ε2": {"0.5 eV": 19, "0.75 eV": 24, "1 eV": 38, "1.25 eV": 23, "1.5 eV": 17, "2 eV": 11, "3 eV": 17, "5 eV": 10}, "colour_CIELAB": {"L*": 71, "a*": -4, "b*": -4, "C*": 5}, "sunlight_absorbed_by_an_opaque_piece_percent": 50, "daylight_through_a_10_nm_film_percent": 30, "width_of_hyperbolic_range_eV": 0.11, "absorption_of_a_small_sphere_in_water_um2_per_um3": {"400 to 700 nm": 12, "700 to 1350 nm": 7.2}, "mean_interband_ε2_from_800_to_2500_nm": 25}, "structure": {"cell": {"a": 4.138, "c": 8.184}, "sites": [["Hf", "1a", 0, 0, 0], ["Hf", "1b", "1/3", "2/3", 0.4704], ["Ni", "1a", 0, 0, 0.3156], ["Ni", "1a", 0, 0, 0.6413], ["Ni", "1b", "1/3", "2/3", 0.1527], ["Au", "1b", "1/3", "2/3", 0.8206], ["Al", "1c", "2/3", "1/3", 0.2391], ["Al", "1c", "2/3", "1/3", 0.6974]], "relaxed_in": "r²SCAN", "starting_structure": "a calculated one from the Open Quantum Materials Database"}, "ground_state": {"method": "r²SCAN", "program": "dft", "energy_above_hull_meV_per_atom": 2, "magnetic_order": "none"}, "notes_on_the_results": {"notes": ["The free electrons' plasma energy is 3.50 eV (4.1 across c and 1.5 along c). The plasmon is given for light polarised across c, where the crystal conducts best. That polarisation's ε₁ first rises through zero at 0.70 eV, but with an ε₂ of 26 that is too damped to count as a plasmon. The lowest zero that is sharp, or has little loss, is the plasmon at 15.90 eV.", "Up to 8 eV, the mean ε₂ of the transitions between bands has local peaks of 40 at 1.0 eV and 18 at 2.9 eV. For light polarised across c, the ε₂ of the transitions between bands is already over 1 at 0.3 eV, the lowest energy that is looked at, so no onset is given. A clear window, in which it stays under 1 just above the plasmon, is looked for only where the plasmon lies under 5 eV.", "At 633 nm, depending on the polarisation, it reflects 35% across c and 41% along c, a contrast of 6 points.", "Between 0.5 and 5 eV, a small sphere of it in water absorbs with its most prominent peak at 1.70 eV, where its cross-section for each volume is 14 μm² per μm³ and ε is 0.55 + 9.6i for the polarisation that absorbs most. By 5 eV that cross-section has risen further, to 49. The sphere's plasmon needs ε₁ near −3.5 and a small ε₂.", "From 0.42 eV to 0.53 eV the crystal is hyperbolic: ε₁ is negative for one polarisation and positive for another, and in both larger in size than ε₂. The loss matters least at 0.44 eV, where ε is −59 + 45i across c and 18 + 13i along c. Its lower end is set by the positive ε₁, and just beyond it ε is 15 + 15i along c. Its upper end is set by the negative ε₁, and just beyond it ε is −30 + 31i across c."]}, "run_times": {"this_property": ["r²SCAN single point with independent-particle optics (8 atoms, 576 k-points, 129 bands, k·p interpolation between the k-points): 87 s on 4 vCPUs (AMD EPYC)."]}}